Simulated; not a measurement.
{"series": "Interstitial H at the Frank partial of interstitial type in diamond-cubic elements", "what_changes": "the host", "about": "These values are gathered from the members' own records, and the series may have further members that aren't given here. A pair of members is compared in the methods that have both. The methods disagree on it if two put it in opposite orders, each by more than any stated margin, and it's otherwise too close to tell if one is within that margin. Signs are counted likewise. A percentage is null where the mean size is within the margin. Agreement between methods doesn't show that they're right.", "quantities": [{"quantity": "the binding energy at the best place found, with the Fermi level at mid-gap unless a note says otherwise, in eV (positive for attraction)", "methods_and_checks": ["Plane-wave PAW DFT, on periodic arrays of dislocations 1 to 4 nm apart. r²SCAN relaxed the structures, and the other methods are single points. This kind of calculation missed its small check against measurements. In Si, r²SCAN binds neutral O 44% and neutral B 90% more strongly than measured, and neutral Au 53% more weakly, though measurements average over sites. A weaker check of sites, mostly against images of nitride alloys, passed with 9 of 10: in eight cases in GaN, AlN and diamond (four from one experiment) r²SCAN puts the solute on the observed side of the core, as its size alone would, and in GaN it picks the dislocation that gathers more Al, but not the one that gathers more Mg. Binding energies in other hosts, and the charge levels, are unchecked."], "members": [{"member": "diamond", "r²SCAN": 3.89, "HSE06": 3.95, "dielectric-dependent r²SCAN hybrid": 4.01}, {"member": "Si", "note": "Its charge is 0 at the core and +1 in the perfect crystal.", "r²SCAN": 0.84, "HSE06": 0.71, "dielectric-dependent r²SCAN hybrid": 0.82}], "agreement": {"margin": 0.03, "all methods": {"on_each_member's_sign": {"agree": 2, "disagree": 0}, "on_each_pair's_order": {"agree": 1, "disagree": 0}}, "HSE06 against r²SCAN": {"on_each_member's_sign": {"agree": 2, "disagree": 0}, "on_each_pair's_order": {"agree": 1, "disagree": 0}, "mean_difference": -0.035, "mean_absolute_difference_as_percent_of_the_mean_size": 4.0, "mean_absolute_difference_in_changes_between_members_as_percent_of_their_mean_size": 6.2}, "dielectric-dependent r²SCAN hybrid against r²SCAN": {"on_each_member's_sign": {"agree": 2, "disagree": 0}, "on_each_pair's_order": {"agree": 1, "disagree": 0}, "mean_difference": 0.05, "mean_absolute_difference_as_percent_of_the_mean_size": 3.0, "mean_absolute_difference_in_changes_between_members_as_percent_of_their_mean_size": 4.6}}}]}